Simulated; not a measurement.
{"film": "amorphous In–Ga oxide (In:Ga = 1:5)", "defect": "an oxygen vacancy", "method": "Plane-wave PAW DFT in VASP 6.6.1, with the potentials In_d, Ga_d_GW, Zn, O and H, at 450 eV, in a periodic amorphous cell of about 72 metal atoms, made self-consistent at the one k-point (¼, ¼, ¼). Each run begins with a rough one in PBEsol, which in a charged cell gives a BRMIX warning, as it starts from neutral atoms. Every run is a single point at a structure that r²SCAN relaxed in our DFT code, in a cell that a learned potential had quenched. A defect's structure is a minimum from a search about one site. It needn't be the lowest there, nor its charge the stable one. The cell has one defect for about 100 O, and a uniform background cancels any charge. Its O are matched to the perfect film's by the least movement, which also names any vacant site, and a distance from the defect is from the nearest of that site and its H. r²SCAN and LAK are meta-GGAs, and HSE06 is a screened hybrid. A shift is a core electron's binding energy, as XPS sees it, less its element's mean in the perfect cell. An initial-state shift has no hole, and is that of the depth of r²SCAN's 1s level, for the metals too. A shift with the hole comes from the cost in total energy of taking an electron from one atom's O 1s, In 3d, Ga 2p or Zn 2p shell and out of the cell, while the valence electrons relax, without spin, and the atoms and the other core electrons are held. That cost less the 1s level's depth is set against its mean over eight O, or two atoms of that metal, drawn at random from the perfect cell, and the difference is added to the initial-state shift. A defect's cell is aligned with the perfect one on the levels of the half of the atoms that lie furthest from the defect. The atoms described are any hydroxyl's O, the nearest metal to any H on metal and, where electrons are trapped, the nearby metal or pair of metals whose spheres gain most s electrons in r²SCAN. Beside an H, those must also match the metals that hold the electrons in our DFT code. If that leaves no O or no metal, the most changed one is added, which is that within 4 Å whose 1s level the defect moves most, up or down. In, Ga and Zn count as bonded to O within 2.65, 2.35 and 2.5 Å, and to H within 2.45, 2.2 and 2.25, and H to O within 1.3.", "film's_making": "The film is modelled by 8 cubic, periodic and stoichiometric cells of 180 atoms, with no surface and no hydrogen of their own. A learned potential cooled each from a melt, at 10 K/ps from 1,900 to 700 K, at no pressure. r²SCAN relaxed the cells to zero pressure, though a cube keeps a shear stress of about 1 GPa, and aged them: it put a vacancy (neutral, and +2) or a proton at each O, or a hydride beside each metal atom, relaxed, undid that and relaxed again, and kept any form that was over 0.04 eV lower with no O–O or metal–metal bond. A wider search can still find lower ones. A sputtered or ALD film isn't made so, and its structure may differ.", "known_errors": "An initial-state shift can have the wrong sign beside a defect: in our first 450 or so defects, r²SCAN's hole added 0.4 to 1.0 eV at a hydroxyl, and took 0.3 to 1.0 eV from a metal with trapped electrons, 0.2 ± 0.1 from a hydride's metal and 0.1 ± 0.2 from an O beside a vacancy. Beside a charged defect that was alone, with no free carriers, the shifts would be roughly 0.2 eV higher for each positive charge and lower for each negative one, which can be 100% of them, and that isn't added. The few drawn atoms leave the zero of the shifts with a hole unsure by about 0.04 eV, or 8% of a shift of 0.5 eV. In five defects' cells, a cutoff of 600 eV or four k-points moved r²SCAN's shifts by at most 0.01 eV, or 2% of their mean size. Between gases, such shifts were within about 5% of those of PySCF with all electrons, though each metal had only two or three gases. No larger cell was tried, and no second code has repeated a film.", "lab_check": "Against hydroxyls' measured O 1s shifts in eight crystalline hydroxides and oxyhydroxides, r²SCAN's were 14% (0.16 eV) off on average, mostly too small, which passes our bar of 25%. LAK's and HSE06's were 12% off. In amorphous InGaZnO₄, ZnGa₂O₄ and ZnAl₂O₄, seven separations of O 1s from a metal's line, less the same in that metal's own oxide, were 92% (0.23 eV) off in r²SCAN, which misses that bar, though the sources themselves scatter by 0.1 to 0.3 eV. The shifts of metal–metal bonds in GaSe and InSe had the right sign and were 33% too small, but are too few for a test. No shift at a vacancy or a hydride was checked.", "series": "XPS shifts: oxygen vacancies in amorphous In–Ga oxide (In:Ga = 1:5)", "cell": {"name": "cell 4, site 110", "atoms_with_no_defect": "In12 Ga60 O108", "side_Å": 13.06, "film's_density_g/cm³": 5.5}, "charge": "0", "metals_about_the_vacant_site_in_the_perfect_film": "Ga3", "atoms_within_4_Å_of_the_defect_or_described_below,_by_their_numbers_in_this_cell,_xyz_in_Å": "the vacant site: 0.00 0.00 0.00; Ga 43: 0.11 1.75 -0.71; Ga 58: 2.15 -0.19 0.07; Ga 56: -0.18 -1.67 -1.66; O 125: 1.62 -1.43 -1.17; O 152: 1.71 -0.03 1.87; Ga 55: 0.08 -0.50 2.54; O 128: 2.08 1.60 -0.51; O 87: -1.58 -1.07 2.02; O 174: -2.02 -1.44 -1.43; O 94: -2.40 1.70 0.83; O 173: 0.12 2.29 2.36; O 133: -0.27 3.53 -0.04; O 84: 0.08 -3.43 -1.11; O 115: 0.44 -2.33 2.76; O 110: -0.29 -1.27 -3.44; O 98: 0.60 2.86 -2.45; O 176: -2.37 1.89 -2.34; Ga 33: -1.66 2.72 2.18; Ga 25: -1.17 -3.05 2.07; In 2: -2.29 -0.13 -3.15; Ga 16: -3.09 2.29 -0.73; O 109: 2.64 -2.78 0.85; In 10: -3.29 0.25 2.18; Ga 52: -3.38 -2.04 -0.34; O 83: 3.93 -0.32 0.59", "about_this_form": ["In r²SCAN this form's highest filled level lies 0.3 to 0.7 eV under the conduction edge. "], "atoms": [{"line": "O 1s of atom 133", "is": "the most changed O within 4 Å", "neighbours_(and_how_many_O_each_metal_has)": "Ga at 1.94 Å (3 O), Ga at 1.94 Å (5 O), In at 2.12 Å (6 O)", "from_the_defect_Å": 3.54, "in_the_perfect_film": "Ga at 1.87 Å (4 O), Ga at 2.06 Å (5 O), In at 2.12 Å (6 O)", "moved_from_there_Å": 0.24, "initial-state_shift_in_r²SCAN_eV": -0.61, "of_which_the_change_from_the_perfect_film_eV": -0.8, "shift_with_the_hole_eV": {"r²SCAN": -1.04, "LAK": -1.06, "HSE06": -1.11}}, {"line": "Ga 2p of atom 43", "is": "a metal with a share of the trapped electrons", "neighbours": "O at 1.94, 1.99 and 2.13 Å; nearest metal Ga at 2.92 Å", "from_the_defect_Å": 1.89, "in_the_perfect_film": "O at 1.87, 1.87, 1.88 and 1.90 Å; nearest metal Ga at 2.88 Å", "moved_from_there_Å": 0.27, "s_electrons_gained_in_r²SCAN": 0.23, "initial-state_shift_in_r²SCAN_eV": -0.45, "of_which_the_change_from_the_perfect_film_eV": -0.59, "shift_with_the_hole_eV": {"r²SCAN": -1.31, "LAK": -1.29, "HSE06": -1.45}}], "other_atoms_within_4_Å": {"columns": "the atom (and its neighbours), its distance from the defect in Å, its initial-state shift in r²SCAN, and the change in that from the perfect film, in eV", "rows": ["Ga 58 (4 O, was 5 O) 2.16 -0.27 0.23", "Ga 56 (4 O, was 5 O) 2.37 -0.05 0.37", "O 125 (Ga3) 2.46 0.07 0.73", "O 152 (InGa2) 2.54 -0.15 0.32", "Ga 55 (4 O, was 5 O) 2.59 -0.21 -0.08", "O 128 (InGa2) 2.67 -0.34 0.04", "O 87 (InGa2) 2.78 -0.16 -0.06", "O 174 (InGa2) 2.86 -0.01 0.49", "O 94 (InGa2) 3.06 -0.31 -0.08", "O 173 (InGa2, was InGa3) 3.29 -0.30 -0.42", "O 84 (InGa2) 3.61 0.02 0.18", "O 115 (Ga3) 3.64 -0.19 -0.12", "O 110 (InGa2) 3.68 -0.25 0.21", "O 98 (InGa3, was InGa2) 3.82 -0.14 -0.09", "O 176 (InGa2) 3.83 -0.06 -0.01", "Ga 33 (4 O) 3.86 -0.46 -0.15", "Ga 25 (5 O, was 4 O) 3.87 0.11 -0.28", "In 2 (6 O) 3.90 -0.02 0.17", "Ga 16 (4 O) 3.91 -0.22 0.00", "O 109 (InGa2) 3.92 -0.26 0.31", "In 10 (6 O) 3.96 -0.45 0.21", "Ga 52 (4 O) 3.96 0.24 0.11", "O 83 (In2Ga2) 3.99 -0.30 0.31"]}, "initial-state_shifts_in_r²SCAN_of_the_cell's_107_O": {"mean_change_from_the_perfect_film_of_the_15_within_4_Å_eV": 0.07, "greatest_eV": {"here": 0.93, "at_the_same_sites_in_the_perfect_film": 1.01}, "number_over_+0.8_eV": {"here": 6, "at_the_same_sites_in_the_perfect_film": 3}}, "mean_seconds_for_one_hole_on_16_vCPUs,_with_the_last_two_starting_from_r²SCAN's_orbitals": {"the start in PBEsol": 264, "r²SCAN": 398, "LAK": 492, "HSE06": 2898}, "run_times": ["r²SCAN ground state, with core levels and field gradients, in VASP, 2 runs (179 to 180 atoms): 410 to 686 s each on 16 vCPUs (AMD EPYC, Intel Xeon).", "single points with a core hole in r²SCAN, then LAK, then HSE06, in VASP, 2 runs (179 atoms): 3,681 to 4,425 s each on 16 vCPUs (AMD EPYC, Intel Xeon).", "LAK ground state, with core levels and field gradients, in VASP (179 atoms): 1,090 s on 16 vCPUs (AMD EPYC).", "HSE06 ground state, with core levels and field gradients, in VASP (179 atoms): 3,575 s on 16 vCPUs (AMD EPYC)."]}